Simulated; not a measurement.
{"material": "amorphous SiO₂/largely crystalline HfO₂ with an oxide layer of 75% Sc and 25% V", "family": "dipole layers between amorphous silica and largely crystalline hafnia", "design": {"dopant": "V", "codopant": "Sc", "share": 75}, "added_cations_1e14_per_cm2": {"Sc": 5.44, "V": 1.81}, "method": "Learned potentials made this structure. NEP89 quenched the two films, and PET-MAD relaxed them, and then, with every mass set to 25 u, melted the middle of the stack at 5000 K, held it at 3200 K for 4.5 ps, cooled it to 1400 K in 9 ps and then to 100 K, and relaxed it. r²SCAN at 500 eV (PAW, Γ point, dipole correction) then relaxed it for up to 12 steps, towards 0.12 eV/Å. Atoms tagged 0 stayed where the potentials put them, and those tagged 2 moved as one body. The undoped stacks' and crystalline oxides' values were calculated beforehand in the DFT code, with the same PAW files. A threshold shift is the vacuum step of a blank, which is the same stack with a layer of HfO₂, less this stack's.", "check_against_measurements": "This method missed its check: for six elements, differences between mean shifts were 0.32 V off, where 0.25 was allowed and predicting no change gives 0.44. That supports a large change's direction, and not its size. The other quantities are unchecked. Measured with Sc alone, in other stacks: −0.05 V for a whole film of its oxide, with fixed charge taken out (Adachi et al., ECS Transactions 11(4), 157, 2007). No measured shift was compared for V.", "limits": "There is no silicon channel, gate metal or fixed charge, and the layer was put at the interface by hand. The potentials have no explicit long-range electrostatics. PET-MAD's energies favour large dipoles more than r²SCAN's do, so it probably exaggerates differences between layers. The slab's free faces can set its gap. The melt's height is fixed by an assumed volume for each oxide, which the added thickness mostly repeats.", "note": "This is one small glass. Its step scatters from glass to glass by 0.6 to 1.2 V, depending on the layer, so only the mean of many is a prediction. A state's shares are as the DFT code divides it among the atoms, and another division would give other shares.", "zero_of_the_shifts": "The blank only adds HfO₂ to HfO₂, which should shift nothing, yet its vacuum step lies 0.26 ± 0.05 V from that of the stack with no layer, for an unknown cause. So the zero of these shifts is unsure by about that much, and those from the blank were mostly more negative than the measured ones. This layer's mean shift is negative from the blank and positive from the stack with no layer, so the calculation doesn't show which way it moves a threshold.", "threshold_shift_of_all_cells_V": {"mean": -0.195, "standard_error": 0.083, "cells": 126, "mean_from_the_stack_with_no_layer": 0.074}, "r2SCAN": {"vacuum_step_hafnia_less_silica_eV": -1.502, "slab_gap_eV": 1.559, "highest_filled_state_shares": {"O": 0.95, "Si": 0.01, "Hf": 0.03, "V": 0.0, "Sc": 0.02}, "lowest_empty_state_shares": {"O": 0.25, "Si": 0.0, "Hf": 0.03, "V": 0.72, "Sc": 0.0}, "threshold_shift_V": -0.124, "largest_force_left_eV_per_angstrom": 0.106, "dopants": {"Sc": {"effective_coordination_number": 4.77, "oxygen_bond_angstrom": 2.055, "share_of_its_oxygens_on_Si": 0.48, "share_of_its_oxygens_on_Hf": 0.43}, "V": {"effective_coordination_number": 4.42, "oxygen_bond_angstrom": 1.776, "share_of_its_oxygens_on_Si": 0.1, "share_of_its_oxygens_on_Hf": 0.7}}, "Si_O_Si_bridges": 42, "oxygens_on_one_Si": 12, "O_O_bonds": 0}, "structure_from_the_learned_potentials": {"cell_angstrom": [10.5, 10.5, 29.0], "elements": "O Si O O O O O O O O O O O Si Si Si O O Si Si O O O O Si Si O Si Si O Si O Si O O O O Si O Si Si O O O Si O O O O O Si O O O O O O O Si O Si O Si O O Si Si Si Si O O O O Hf O O O Hf O O O Hf O O Hf O O Hf Hf O O Hf O O O O Hf O O O O Hf Hf O Hf O Hf Hf O Hf O O O Hf O O Hf O O Hf O O O Hf Hf O Hf O O O O Hf Hf O O Hf O O O O O Hf O O V O O O O Sc O O O O Sc O O Sc Sc O Sc O O O Sc V", "tags": "1001100011101111001100100000111001101100011111010110100111100001110011001211212221112211222111111221212222212112122211212211211122122112211122211111111111111111111111", "positions_angstrom": [[7.527, 9.156, 15.256], [8.002, 7.991, 6.162], [7.133, 3.147, 7.532], [8.002, 6.461, 9.525], [1.161, 5.675, 10.702], [8.863, 3.274, 5.625], [6.727, 7.056, 5.775], [1.797, 2.548, 8.612], [9.913, 7.016, 12.051], [1.409, 8.38, 15.403], [3.265, 7.049, 10.926], [3.029, 1.208, 6.698], [9.9, 9.779, 12.23], [7.72, 7.753, 14.421], [9.616, 3.394, 11.894], [2.945, 8.579, 14.884], [7.755, 9.486, 5.5], [6.931, 1.698, 5.276], [4.061, 3.872, 12.204], [2.988, 8.46, 11.629], [6.109, 5.636, 7.908], [7.339, 0.576, 7.636], [10.374, 3.194, 10.466], [2.779, 5.827, 8.513], [5.842, 5.8, 6.321], [6.678, 1.872, 8.403], [9.803, 2.257, 8.08], [6.895, 0.259, 6.077], [5.091, 9.176, 9.502], [1.647, 6.36, 13.326], [0.602, 5.914, 12.233], [10.271, 7.116, 8.293], [10.006, 3.238, 6.762], [1.639, 9.135, 11.075], [5.679, 3.306, 12.112], [5.298, 10.439, 6.08], [5.538, 7.608, 9.429], [6.733, 3.676, 10.922], [10.113, 4.796, 7.208], [2.876, 5.554, 6.914], [8.895, 7.682, 8.951], [6.913, 2.39, 9.926], [6.091, 5.048, 10.353], [7.766, 8.36, 12.738], [9.192, 8.399, 11.817], [9.509, 2.11, 12.831], [8.03, 8.326, 7.746], [3.536, 4.472, 10.763], [1.516, 6.285, 6.328], [8.745, 1.04, 17.511], [0.743, 10.429, 11.549], [4.183, 9.732, 8.245], [10.124, 2.953, 15.875], [0.881, 2.665, 6.113], [4.234, 6.1, 6.19], [9.0, 8.662, 10.219], [3.164, 8.845, 13.206], [4.29, 9.292, 10.989], [2.686, 5.717, 10.167], [3.01, 3.944, 6.72], [10.464, 6.344, 6.869], [6.355, 4.455, 5.505], [4.367, 0.51, 7.283], [10.437, 4.516, 12.718], [0.475, 0.74, 10.148], [6.42, 6.239, 9.333], [2.219, 2.569, 7.032], [7.271, 3.165, 5.92], [0.37, 2.16, 9.349], [6.347, 10.048, 10.003], [9.401, 7.14, 5.863], [5.075, 1.674, 8.185], [7.142, 2.026, 19.997], [9.166, 10.134, 23.296], [5.524, 0.6, 13.001], [5.198, 1.356, 18.164], [5.666, 8.671, 21.903], [9.236, 5.413, 19.546], [2.166, 0.894, 21.716], [2.167, 3.419, 21.905], [7.417, 0.928, 23.672], [5.826, 5.246, 15.932], [1.452, 0.677, 12.781], [7.127, 4.814, 19.718], [7.415, 7.552, 22.193], [3.915, 6.178, 23.664], [7.078, 3.841, 15.023], [5.646, 3.325, 19.152], [2.167, 10.136, 23.298], [3.917, 8.986, 23.724], [9.164, 0.888, 21.713], [5.83, 0.212, 19.649], [2.689, 10.301, 18.0], [4.715, 1.91, 15.143], [0.168, 7.323, 20.111], [7.633, 1.24, 15.341], [9.163, 1.172, 19.484], [3.917, 0.928, 23.668], [2.167, 8.669, 21.906], [9.19, 7.188, 14.801], [5.667, 6.145, 21.711], [2.491, 6.006, 19.592], [3.916, 2.303, 22.197], [9.166, 3.414, 21.908], [5.666, 4.887, 23.293], [7.413, 3.738, 23.723], [3.915, 7.554, 22.195], [0.676, 3.769, 17.372], [7.415, 8.986, 23.72], [2.239, 1.147, 19.578], [4.056, 7.425, 20.116], [0.418, 3.735, 23.723], [3.874, 2.246, 20.115], [5.667, 10.137, 23.296], [9.168, 8.665, 21.905], [0.414, 6.176, 23.673], [9.275, 8.532, 19.16], [2.126, 1.745, 15.149], [9.17, 6.138, 21.712], [3.469, 1.247, 16.526], [2.161, 6.142, 21.714], [3.917, 3.737, 23.722], [4.267, 4.946, 19.36], [10.482, 7.306, 16.241], [0.416, 7.549, 22.198], [2.459, 7.561, 18.309], [5.906, 6.453, 19.421], [6.1, 6.407, 17.532], [0.417, 8.985, 23.724], [7.416, 6.179, 23.664], [4.006, 4.664, 16.158], [2.166, 4.886, 23.296], [7.415, 2.301, 22.198], [0.885, 4.884, 19.196], [9.385, 6.596, 18.008], [0.417, 2.3, 22.197], [5.666, 3.42, 21.902], [9.408, 8.947, 17.147], [4.072, 4.888, 13.422], [0.458, 2.096, 20.068], [5.669, 0.894, 21.716], [9.166, 4.886, 23.296], [0.414, 0.926, 23.668], [9.315, 3.67, 18.323], [8.596, 10.38, 16.015], [3.536, 10.016, 15.398], [7.647, 7.389, 20.02], [3.755, 7.269, 15.274], [2.149, 2.371, 17.854], [2.828, 5.583, 14.832], [6.399, 3.685, 17.416], [3.78, 10.043, 20.15], [8.146, 3.997, 11.579], [7.752, 10.021, 19.544], [6.299, 2.234, 14.093], [1.017, 5.484, 16.344], [5.19, 8.998, 18.365], [0.287, 1.702, 14.311], [3.403, 0.95, 13.58], [9.94, 0.014, 15.099], [8.134, 2.9, 16.542], [6.562, 6.709, 14.617], [10.452, 10.151, 19.441], [3.281, 2.516, 12.483], [6.186, 9.739, 11.95], [3.568, 8.913, 18.795]]}, "structure_after_r2SCAN": {"cell_angstrom": [10.5, 10.5, 29.0], "elements": "O Si O O O O O O O O O O O Si Si Si O O Si Si O O O O Si Si O Si Si O Si O Si O O O O Si O Si Si O O O Si O O O O O Si O O O O O O O Si O Si O Si O O Si Si Si Si O O O O Hf O O O Hf O O O Hf O O Hf O O Hf Hf O O Hf O O O O Hf O O O O Hf Hf O Hf O Hf Hf O Hf O O O Hf O O Hf O O Hf O O O Hf Hf O Hf O O O O Hf Hf O O Hf O O O O O Hf O O V O O O O Sc O O O O Sc O O Sc Sc O Sc O O O Sc V", "tags": "1001100011101111001100100000111001101100011111010110100111100001110011001211212221112211222111111221212222212112122211212211211122122112211122211111111111111111111111", "positions_angstrom": [[7.541, 9.275, 15.064], [8.002, 7.991, 6.162], [7.133, 3.147, 7.532], [7.996, 6.485, 9.55], [1.149, 5.691, 10.64], [8.863, 3.274, 5.625], [6.727, 7.056, 5.775], [1.797, 2.548, 8.612], [9.88, 7.015, 11.952], [1.452, 8.53, 15.228], [3.261, 7.095, 10.864], [3.029, 1.208, 6.698], [9.963, 9.763, 12.21], [7.713, 7.85, 14.269], [9.59, 3.433, 11.812], [3.001, 8.71, 14.764], [7.755, 9.486, 5.5], [6.931, 1.698, 5.276], [4.095, 4.011, 12.215], [2.989, 8.508, 11.541], [6.109, 5.636, 7.908], [7.339, 0.576, 7.636], [10.391, 3.234, 10.418], [2.779, 5.827, 8.513], [5.842, 5.8, 6.321], [6.678, 1.872, 8.403], [9.803, 2.257, 8.08], [6.895, 0.259, 6.077], [5.116, 9.194, 9.468], [1.639, 6.405, 13.216], [0.573, 5.933, 12.156], [10.271, 7.116, 8.293], [10.006, 3.238, 6.762], [1.648, 9.167, 10.964], [5.664, 3.354, 12.045], [5.298, 10.439, 6.08], [5.548, 7.631, 9.404], [6.72, 3.723, 10.862], [10.113, 4.796, 7.208], [2.876, 5.554, 6.914], [8.895, 7.682, 8.951], [6.914, 2.405, 9.917], [6.062, 5.089, 10.331], [7.772, 8.42, 12.603], [9.213, 8.429, 11.742], [9.449, 2.129, 12.709], [8.03, 8.326, 7.746], [3.559, 4.557, 10.767], [1.516, 6.285, 6.328], [8.778, 1.205, 17.221], [0.75, 10.442, 11.469], [4.183, 9.732, 8.245], [10.167, 3.123, 15.644], [0.881, 2.665, 6.113], [4.234, 6.1, 6.19], [9.037, 8.725, 10.156], [3.189, 8.915, 13.096], [4.29, 9.334, 10.917], [2.681, 5.752, 10.145], [3.01, 3.944, 6.72], [10.464, 6.344, 6.869], [6.355, 4.455, 5.505], [4.367, 0.51, 7.283], [10.43, 4.528, 12.663], [0.416, 0.739, 10.086], [6.419, 6.267, 9.318], [2.219, 2.569, 7.032], [7.271, 3.165, 5.92], [0.365, 2.17, 9.325], [6.374, 10.06, 9.961], [9.401, 7.14, 5.863], [5.075, 1.674, 8.185], [7.152, 2.255, 19.676], [9.181, 10.365, 22.954], [5.504, 0.672, 12.827], [5.225, 1.547, 17.859], [5.681, 8.902, 21.56], [9.203, 5.591, 19.254], [2.181, 1.125, 21.374], [2.182, 3.65, 21.562], [7.432, 1.159, 23.33], [5.741, 5.302, 15.623], [1.493, 0.758, 12.625], [7.118, 5.036, 19.393], [7.43, 7.783, 21.85], [3.93, 6.41, 23.321], [7.085, 3.959, 14.735], [5.641, 3.542, 18.85], [2.182, 10.367, 22.955], [3.932, 9.218, 23.381], [9.179, 1.119, 21.371], [5.85, 0.415, 19.344], [2.693, 10.468, 17.719], [4.764, 2.064, 14.903], [0.222, 7.583, 19.785], [7.672, 1.364, 15.091], [9.179, 1.424, 19.173], [3.932, 1.159, 23.325], [2.182, 8.9, 21.563], [9.186, 7.281, 14.632], [5.682, 6.376, 21.369], [2.501, 6.216, 19.256], [3.931, 2.534, 21.854], [9.181, 3.645, 21.565], [5.681, 5.119, 22.95], [7.428, 3.969, 23.38], [3.93, 7.786, 21.852], [0.695, 3.92, 17.166], [7.43, 9.217, 23.377], [2.223, 1.311, 19.27], [4.055, 7.651, 19.782], [0.433, 3.966, 23.38], [3.889, 2.445, 19.784], [5.682, 10.368, 22.954], [9.183, 8.896, 21.562], [0.429, 6.407, 23.33], [9.298, 8.767, 18.899], [2.167, 1.854, 14.959], [9.185, 6.369, 21.369], [3.546, 1.436, 16.306], [2.176, 6.374, 21.371], [3.932, 3.969, 23.38], [4.28, 5.178, 19.076], [10.501, 7.463, 16.037], [0.431, 7.78, 21.855], [2.498, 7.766, 17.968], [5.905, 6.682, 19.062], [6.068, 6.525, 17.186], [0.432, 9.216, 23.382], [7.431, 6.41, 23.322], [3.915, 4.726, 16.076], [2.181, 5.118, 22.953], [7.43, 2.532, 21.856], [0.874, 5.1, 18.934], [9.381, 6.775, 17.736], [0.432, 2.531, 21.854], [5.681, 3.652, 21.56], [9.458, 9.124, 16.901], [4.235, 5.051, 13.422], [0.481, 2.342, 19.738], [5.684, 1.126, 21.373], [9.181, 5.117, 22.954], [0.429, 1.157, 23.326], [9.308, 3.815, 18.078], [8.639, 10.522, 15.776], [3.62, 10.15, 15.224], [7.647, 7.607, 19.692], [3.786, 7.383, 15.163], [2.168, 2.543, 17.594], [2.799, 5.717, 14.76], [6.421, 3.856, 17.116], [3.815, 10.235, 19.843], [8.137, 4.064, 11.499], [7.773, 10.247, 19.258], [6.362, 2.293, 13.857], [1.038, 5.643, 16.151], [5.236, 9.177, 18.046], [0.356, 1.855, 14.127], [3.441, 1.044, 13.409], [9.993, 0.155, 14.883], [8.158, 3.069, 16.245], [6.542, 6.819, 14.396], [10.479, 10.402, 19.148], [3.214, 2.728, 12.51], [6.172, 9.743, 11.897], [3.607, 9.102, 18.474]]}, "run_times": ["melt and quench of 2 cells with the learned potential PET-MAD, 64 runs (166 atoms): 2,687 to 6,491 s each on 4 vCPUs (AMD EPYC, Intel Xeon).", "r²SCAN relaxation, 128 runs (166 atoms): 112 to 1,077 s each on 16 vCPUs (AMD EPYC, Intel Xeon).", "HSE06 single point, 4 runs (166 atoms): 555 to 1,062 s each on 16 vCPUs (AMD EPYC, Intel Xeon)."]}